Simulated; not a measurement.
{"formula": "Fr2NaGaF6", "space_group": "R-3m", "property": "electric field gradients and quadrupole couplings", "method": {"name": "r²SCAN", "program": "dft", "known_error": "In our tests on 74 crystals, 83 quadrupole couplings of various elements lay typically 10% from the measured ones, and within 25% four times in five, though small ones can be far off."}, "notes": ["The gradients are for atoms at rest. Vzz is the tensor's principal value of largest size. A coupling is the size of eQVzz/h, for the isotope's tabulated quadrupole moment Q (Stone, IAEA, INDC(NDS)-0833, 2021). A site's number counts its element's sites in the structure's order.", "We haven't compared a gradient at Fr1 and Fr2 with measurement, so the known error doesn't cover it.", "The values leave out spin–orbit coupling.", "The remaining notes are on the crystal's structure and ground state.", "Nearly all the compounds of Fr from which the hull is built are copies of like elements' compounds, so a missing competing phase is likelier than usual.", "The gap of a halide in r²SCAN is typically 25 to 35% too narrow, by our tests.", "With spin–orbit coupling a gap in r²SCAN is usually too narrow, so it needn't be nearer the real one than the gap without."], "structure": {"cell": {"a": 6.337, "c": 30.437}, "sites": [["Fr", "6c", 0, 0, 0.128], ["Fr", "6c", 0, 0, 0.2819], ["Na", "6c", 0, 0, 0.4029], ["Ga", "3a", 0, 0, 0], ["Ga", "3b", 0, 0, 0.5], ["F", "18h", 0.1382, 0.8618, 0.4622], ["F", "18h", 0.1441, 0.8559, 0.0356]], "relaxed_in": "r²SCAN", "starting_structure": "a guess, made by putting other elements into another crystal's structure, with its cell estimated from like compounds, by learned potentials and a fit to DFT's volumes"}, "values": {"sites": {"Fr1": {"Vzz_1e21_V_per_m2": 1.15, "asymmetry": 0.0}, "Fr2": {"Vzz_1e21_V_per_m2": 7.64, "asymmetry": 0.0}, "Na": {"Vzz_1e21_V_per_m2": -0.103, "asymmetry": 0.0, "isotope": "23Na", "quadrupole_coupling_size_MHz": 0.258, "highest_NQR_line_MHz": 0.129}, "Ga1": {"Vzz_1e21_V_per_m2": 0.8, "asymmetry": 0.0, "Vzz_axis": "along c", "isotope": "69Ga", "quadrupole_coupling_size_MHz": 3.29, "highest_NQR_line_MHz": 1.65}, "Ga2": {"Vzz_1e21_V_per_m2": -1.49, "asymmetry": 0.0, "Vzz_axis": "along c", "isotope": "69Ga", "quadrupole_coupling_size_MHz": 6.14, "highest_NQR_line_MHz": 3.07}, "F1": {"Vzz_1e21_V_per_m2": 8.27, "asymmetry": 0.13}, "F2": {"Vzz_1e21_V_per_m2": 9.1, "asymmetry": 0.01}}}, "ground_state": {"method": "r²SCAN", "program": "dft", "energy_above_hull_meV_per_atom": 0, "magnetic_order": "none"}, "notes_on_the_results": {"notes": ["By Löwdin's projections, Ga1's p orbital along the axis of Vzz holds 0.39 electrons, and the two across it 0.39 each on average; Ga2's p orbital along the axis of Vzz holds 0.40 electrons, and the two across it 0.40 each on average. These counts move charge from anions to cations, so they compare only between sites with like neighbours, and to about 0.03 electron. In our tests an imbalance of under 0.2 electron followed the gradient poorly."]}, "run_times": {"this_property": ["r²SCAN single point with electric field gradients (20 atoms, 108 k-points): 33 s on 4 vCPUs (Intel Xeon).", "r²SCAN single point (20 atoms, 108 k-points): 47 s on 4 vCPUs (Intel Xeon).", "Together these used 5.3 vCPU-minutes."]}}